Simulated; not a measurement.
{"property": "adsorption energy", "adsorbate": "Hf(NMe2)4", "adsorbate_name": "tetrakis(dimethylamido)hafnium", "adsorbate_formula": "C8H24HfN4", "surface": "bare θ-TaN(0001), ending in Ta", "series": ["Adsorption of compounds of Hf on bare θ-TaN(0001), ending in Ta, changing the ligands", "Adsorption of the compounds M(NMe2)4 on bare θ-TaN(0001), ending in Ta, changing the central atom M", "Adsorption of Hf(NMe2)4 on the bare close-packed faces of TiN, TaN and WC, changing the compound"], "definition": "The energy of the slab with one adsorbate, less those of the relaxed clean slab and the free adsorbate, so that a negative one means binding. It has no zero-point, thermal or spin–orbit term.", "method": "Plane-wave PAW DFT in our DFT code, with a dipole correction and Gaussian smearing of 0.2 eV, extrapolated to none. r²SCAN+rVV10 relaxed the slabs at a cutoff of 570 eV with a shifted 2×2 mesh, and their energies are single points with a shifted 3×3 mesh. rev-vdW-DF2 and vdW-DF2 each relaxed the lowest structure and its references again, with no search of its own (so a looser form may be lower in it) and with the slab scaled to its own lattice, at 510 eV (570 for vdW-DF2). VASP 6.6.1 repeated the main single points at 600 eV, from two starts of the spins and with a free moment. Its slabs had real-space projectors, and each of their starts began with a rough run in RPBE. In at least one of VASP's single points the second start didn't finish, so the first was taken. The free adsorbate is in a box, at Γ with 0.01 eV of smearing, relaxed from a conformer that the learned potential OrbMol chose. Our DFT code's cutoffs are the middle of a smooth edge, and its single points have its search for lower electronic states. The slab's runs have no spin.", "slab": "The slab was cut from the bulk crystal, with 7 atomic layers, and Ta outermost on both sides. The lowest 3 are held at the bulk's places. Its cell has 48 Ta and 36 N, and one adsorbate on one side, which is 1.12 per nm².", "search": "The learned potential PET-MAD with D3 and another learned potential proposed poses from 240 starts and 48 further moves. DFT took a few steps in 10 trials, and went on to relax 4. The search was for the whole molecule, and didn't look for its reactions, whose products may lie much lower. Starts were put in contact, so a barrier may lie between the gas and a structure here.", "known_errors": "Against 5 measured energies of small molecules on RuO₂, IrO₂ and TiN, r²SCAN+rVV10 failed our check. It missed them by 0.47 eV on average (41% of their mean), mostly binding too strongly. The other methods' errors in the energies were 31% in rev-vdW-DF2, 17% in vdW-DF2 and 36% in RPBE. None of those adsorbates had Hf. Against the RPA on its own structures, on Cu, Ru, Mo and TiN, r²SCAN+rVV10 bound molecules more strongly by 0.42 eV on average (44%, in 38 cases), and atoms and radicals by 0.45 eV (12%, in 17). rev-vdW-DF2 did so by 21% and 13%. In 70 random cases, two searches that were at least as thorough as this one differed by over 0.05 eV in five (by up to 1.2 eV, or about 50%), and in a sixth only one of them found a minimum with the molecule whole. So a lower structure is missed in a few per cent or more. In 25 cases, 1.3 to 2 times the area moved the energy by 0.02 eV on average (1%), and 0.19 at most. On ten metallic faces two more held layers moved CO's and O's energies by 0.06 eV on average (2%), and by 0.13 at most.", "notes": ["θ-TaN has the structure of WC, and isn't the usual hexagonal phase, ε. Barrier films are mostly cubic or amorphous.", "The energies here count from a higher, metastable form."], "adsorption_energy_eV": {"r²SCAN+rVV10": -4.07, "rev-vdW-DF2": -3.48, "vdW-DF2": -2.08, "r²SCAN+rVV10 in VASP": -4.11}, "agreement": "The 3 functionals agree on the sign. They span 1.99 eV, or 49% of r²SCAN+rVV10's value.", "lower_product_from_another_start": {"about": "So in r²SCAN+rVV10 the whole adsorbate is at best metastable. The barrier to this wasn't calculated and may be high, and other products may lie lower.", "binding": "It is split into C8H22HfN4 (bonded to the surface's Ta) and 2 × H (bonded to the surface's Ta). Within the adsorbate 3 C–H bonds opened and 1 Hf–H bond formed.", "energy_from_the_same_zero_eV": {"r²SCAN+rVV10": -9.26, "rev-vdW-DF2": -8.14, "vdW-DF2": null}, "why_null": {"vdW-DF2": "It didn't keep this form in that functional. It is split into C8H21HfN4 (bonded to the surface's Ta) and 3 × H (bonded to the surface's Ta). Within the adsorbate 3 C–H bonds opened."}}, "log10_of_the_desorption_rate_per_s": {"about": "Only an estimate, which takes the binding energy for the barrier. Its prefactor of 1e16 per second is assumed, and could be off by two or three powers of ten. Each 0.1 eV of error in the energy is about another, and r²SCAN+rVV10 mostly binds too strongly, so the true rate is probably higher, and may lie outside the range. A reaction may come first.", "150 °C": {"r²SCAN+rVV10": -32, "range_over_the_functionals": [-32, -9]}, "300 °C": {"r²SCAN+rVV10": -20, "range_over_the_functionals": [-20, -2]}}, "in_r²SCAN+rVV10": {"geometry": {"about": "A bond here is a distance within 0.4 Å of the sum of two covalent radii, or 0.3 Å with H.", "binding": "3 of its N are each bonded to 1 Ta of the surface.", "bonds_to_the_surface": {"adsorbate N (which had bonds to 2 C and 1 Hf) to surface Ta (which had 3 N among its neighbours)": {"ang": [2.34, 2.34, 2.34], "bond_index_ICOBI": [0.42, 0.42, 0.42]}}, "height_of_its_lowest_N_over_the_outermost_Ta_ang": 2.37, "its_most_changed_bonds_free_and_adsorbed_ang": {"Hf–N": [[2.034, 2.165], [2.034, 2.159], [2.035, 2.16], [2.034, 2.088]], "C–N": [[1.445, 1.467], [1.449, 1.468], [1.445, 1.462], [1.445, 1.46]], "C–H": [[1.101, 1.12], [1.1, 1.119], [1.1, 1.116], [1.1, 1.116]]}, "largest_move_in_the_slab_but_for_H_ang": {"Ta": 0.09}, "shortest_distance_to_its_periodic_images_ang": 3.16}, "parts_of_the_energy_eV": {"straining_the_slab": 0.28, "straining_the_adsorbate": 1.49, "between_its_periodic_images_without_the_slab": -0.1, "joining_the_two_in_those_shapes": -5.74}, "rVV10's_term_within_the_whole_eV": -1.42, "bader_charges_e": {"net_on_the_adsorbate's_atoms": -0.63, "at_its_closest_bonds_before_and_after": {"adsorbate N (which had bonds to 2 C and 1 Hf)": [-1.27, -1.27], "surface Ta (which had 3 N among its neighbours)": [0.79, 0.9]}}, "dipole_of_the_free_adsorbate_debye": 0.01, "work_function_clean_and_covered_eV": [5.23, 3.13], "d_band_centre_of_the_clean_site_from_the_fermi_level_eV": {"Ta": 1.42}, "other_relaxed_structures": [{"binding": "3 of its N are each bonded to 1 Ta of the surface.", "closest_bonds": ["adsorbate N (which had bonds to 2 C and 1 Hf) to surface Ta (which had 3 N among its neighbours), 2.34 Å", "adsorbate N (which had bonds to 2 C and 1 Hf) to surface Ta (which had 3 N among its neighbours), 2.34 Å"], "energy_from_the_same_zero_eV": -3.88}], "structure": {"about": "In Å, from the slab's nearest atom, with z along the outward normal.", "cell_ang": [[10.15, 0.0, 0.0], [-5.075, 8.79, 0.0], [0.0, 0.0, 33.0]], "adsorbate": ["Hf -0.87 -1.50 2.54", "C -1.48 -2.54 5.24", "N -0.82 -1.40 4.63", "C -0.32 -0.53 5.67", "H -0.80 -3.12 5.88", "H -2.33 -2.23 5.87", "H -1.88 -3.23 4.49", "H -1.13 -0.16 6.31", "H 0.19 0.33 5.25", "H 0.39 -1.05 6.33", "C -0.42 -4.62 2.73", "N 0.19 -3.37 2.30", "C 1.53 -3.36 2.91", "H -0.32 -4.78 3.82", "H -1.48 -4.69 2.46", "H 0.11 -5.49 2.27", "H 2.08 -2.45 2.65", "H 2.13 -4.21 2.54", "H 1.46 -3.44 4.00", "C -3.68 -0.35 2.90", "N -3.02 -1.52 2.30", "C -3.80 -2.67 2.72", "H -3.72 -0.46 4.00", "H -4.72 -0.26 2.53", "H -3.16 0.57 2.65", "H -3.33 -3.62 2.46", "H -3.99 -2.66 3.81", "H -4.82 -2.65 2.26", "C -0.43 1.59 2.77", "N 0.21 0.36 2.30", "C 1.59 0.42 2.77", "H -0.35 1.71 3.86", "H 0.08 2.48 2.33", "H -1.48 1.64 2.49", "H 1.65 0.55 3.86", "H 2.16 -0.46 2.49", "H 2.11 1.31 2.33"], "nearest_atoms_of_the_slab": ["Ta 0.00 0.00 0.00", "Ta -2.59 -1.48 0.00", "Ta 0.02 -2.98 0.00", "Ta -5.12 -2.95 -0.08", "Ta 0.00 -5.91 -0.08", "Ta 0.00 2.94 -0.09", "Ta 2.54 1.47 -0.09", "Ta -5.12 0.00 -0.10", "Ta 2.56 -4.44 -0.10", "Ta -2.57 -4.46 -0.10", "Ta -2.58 1.48 -0.10", "Ta 2.57 -1.49 -0.10"]}}, "as_the_other_functionals_relaxed_it": {"rev-vdW-DF2": {"lattice_longer_by_percent": 0.3, "bond_from_its_N_to_Ta_ang": 2.34}, "vdW-DF2": {"lattice_longer_by_percent": 2.7, "bond_from_its_N_to_Ta_ang": 2.44}}, "orbital_levels_from_the_vacuum_eV": {"about": "An empty level within 1.2 eV of the vacuum is left out.", "r²SCAN+rVV10": {"free_adsorbate": {"highest_filled": -4.74}}}, "runs_below": "They are those on the slab with its adsorbate, and any that ran out of memory. The references' had like inputs, and are left out with their warnings. The first steps were stopped after six on purpose, which our DFT code can call a failure.", "run_times": ["run in our DFT code that needed more memory, 3 runs: 73 to 1,112 s each on 8 vCPUs (AMD EPYC).", "relaxations with a learned potential, and not DFT (121 atoms): 64 s on one shared H100.", "search for poses with the learned potential PET-MAD-S 1.6.0 and D3 (121 atoms): 1,864 s on 16 vCPUs (AMD EPYC).", "r²SCAN+rVV10 first steps from several poses in our DFT code, 3 runs (121 atoms): 1,205 to 1,866 s each on 8 vCPUs (AMD EPYC).", "r²SCAN+rVV10 relaxation in our DFT code, 4 runs (121 atoms): 446 to 856 s each on 8 vCPUs (AMD EPYC).", "r²SCAN+rVV10 single point in our DFT code (121 atoms): 831 s on 16 vCPUs (AMD EPYC).", "r²SCAN+rVV10 single point in our DFT code, 2 runs (121 atoms): 996 to 1,527 s each on 8 vCPUs (AMD EPYC).", "rev-vdW-DF2 relaxation in our DFT code, 2 runs (121 atoms): 579 to 935 s each on 8 vCPUs (AMD EPYC).", "rev-vdW-DF2 single point in our DFT code, 2 runs (121 atoms): 241 to 266 s each on 8 vCPUs (AMD EPYC).", "vdW-DF2 relaxation in our DFT code, 2 runs (121 atoms): 654 to 1,220 s each on 8 vCPUs (AMD EPYC).", "vdW-DF2 single point in our DFT code, 2 runs (121 atoms): 277 to 279 s each on 8 vCPUs (AMD EPYC)."]}